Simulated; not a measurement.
{"formula": "SrZn(SeO3)2", "space_group": "P2_1/c", "property": "band gap under pressure", "method": {"name": "r²SCAN, from cells of slightly less and more volume with the shape and atoms relaxed, at 0 K", "program": "dft", "known_error": "In our tests of r²SCAN on nine mostly stiff crystals without moments, the gap's dE/d ln V was on average 1.0 eV from the measured one and its dE/dP 7 meV per GPa, though a soft crystal's error per GPa can be many times that."}, "notes": ["The remaining notes are on the crystal's structure and ground state.", "The gap in r²SCAN is typically 20 to 30% too narrow, by our tests."], "caution": "Some of these results are doubtful; see the notes after them.", "structure": {"cell": {"a": 4.511, "b": 14.936, "c": 10.025, "beta": 111.47}, "sites": [["Sr", "4e", 0.215, 0.1172, 0.4562], ["Zn", "4e", 0.0065, 0.1495, 0.7716], ["Se", "4e", 0.1295, 0.6949, 0.4394], ["Se", "4e", 0.4718, 0.504, 0.7221], ["O", "4e", 0.0828, 0.2113, 0.9506], ["O", "4e", 0.1006, 0.5186, 0.727], ["O", "4e", 0.1589, 0.1839, 0.2211], ["O", "4e", 0.2246, 0.6938, 0.9263], ["O", "4e", 0.3326, 0.5363, 0.1099], ["O", "4e", 0.4192, 0.115, 0.752]], "relaxed_in": "r²SCAN", "starting_structure": "a measured one from the Crystallography Open Database"}, "values": {"gap_slope_with_pressure_meV_per_GPa": null, "gap_slope_with_log_volume_eV": null, "least_direct_gap_slope_with_log_volume_eV": 1.04, "hydrostatic_bulk_modulus_GPa": 29.8}, "ground_state": {"method": "r²SCAN", "program": "dft", "energy_above_hull_meV_per_atom": 0, "band_gap_eV": 4.88, "magnetic_order": "none"}, "notes_on_the_results": {"notes": ["With 2% less and more volume (steps of 0.02 in ln V), and the shape and atoms relaxed, the pressure changes by +0.64 and −0.55 GPa, which is a bulk modulus of 29.8 GPa. Each 1% of volume changes a by 0.50%, b by 0.25% and c by 0.16%, and the angles too.", "The r²SCAN gap changes by −23 meV when squeezed and by +6 meV when stretched. Those make no single slope, as the bottom of the conduction bands moves to another k-point when stretched. The squeezed side alone gives a dE/d ln V of 1.17 eV and the stretched side 0.29, and neither counts as a result.", "The least direct gap changes by −20 meV when squeezed and by +22 meV when stretched, so its dE/d ln V is 1.04 eV and its dE/dP is −35.0 meV per GPa."]}, "run_times": {"this_property": ["r²SCAN relaxation in a fixed cell, 7 runs (40 atoms, 64 k-points): from 59 s (4 steps) to 1.8 min (7 steps) on 16 vCPUs (AMD EPYC), summing to 10 min.", "r²SCAN single point with band energies, 3 runs (40 atoms, 16 k-points): from 22 s (bands at 35 k-points) to 36 s (bands at 54 k-points) on 16 vCPUs (AMD EPYC), summing to 83 s.", "Together these used 3.1 vCPU-hours."]}}